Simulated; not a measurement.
{"formula": "MnTaO3F", "space_group": "P-1", "property": "electric field gradients and quadrupole couplings", "method": {"name": "r²SCAN+U (U = 1.7 eV on Mn)", "program": "dft", "known_error": "In our tests on 74 crystals, none a known magnet or with a U, 83 quadrupole couplings lay typically 10% from the measured ones, but small ones can be far off, and in four salts with nearly degenerate d orbitals Fe's Mössbauer splittings were mostly 1.6 to 3 times too large."}, "notes": ["The gradients are for atoms at rest. Vzz is the tensor's principal value of largest size. A coupling is the size of eQVzz/h, for the isotope's tabulated quadrupole moment Q (Stone, IAEA, INDC(NDS)-0833, 2021). A site's number counts its element's sites in the structure's order.", "Spin–orbit coupling is left out, which can move the gradients at and beside Ta. In our tests it moved some heavy elements' by next to nothing, and Bi's in Bi₂Se₃ by over half.", "The gradients are those of the magnetic state, whose order, uneven filling of the orbitals or slight distortion can give a site a gradient or an asymmetry that the structure's symmetry forbids. Where it makes a site's atoms differ, the largest is given. An NQR line leaves out the hyperfine field of that order, which would split it.", "The remaining notes are on the crystal's structure and ground state.", "In our tests on oxides of divalent Mn or Ni, the gap in r²SCAN with a U was mostly too narrow, by up to 1.8 eV.", "r²SCAN+U can choose the wrong magnetic order, or give one to a crystal that really has none."], "caution": "Some of these results are doubtful; see the notes after them.", "structure": {"cell": {"a": 3.722, "b": 6.509, "c": 6.86, "alpha": 68.96, "beta": 89.99, "gamma": 90.02}, "sites": [["Mn", "2i", 0.2467, 0.3648, 0.2012], ["Ta", "2i", 0.2505, 0.1624, 0.7851], ["O", "2i", 0.2508, 0.4021, 0.8818], ["O", "2i", 0.2496, 0.9231, 0.1381], ["O", "2i", 0.2504, 0.2995, 0.509], ["F", "2i", 0.2506, 0.849, 0.7606]], "relaxed_in": "r²SCAN+U (U = 1.7 eV on Mn)", "starting_structure": "a calculated one from the Open Quantum Materials Database"}, "values": {"sites": {"Mn": {"Vzz_1e21_V_per_m2": -9.02, "asymmetry": 0.59, "Vzz_axis": "towards a neighbouring O", "isotope": "55Mn", "quadrupole_coupling_size_MHz": 72.0, "highest_NQR_line_MHz": 20.4}, "Ta": {"Vzz_1e21_V_per_m2": 13.1, "asymmetry": 0.19, "isotope": "181Ta", "quadrupole_coupling_size_MHz": 1006, "highest_NQR_line_MHz": 215}, "O1": {"Vzz_1e21_V_per_m2": 1.83, "asymmetry": 0.88, "isotope": "17O", "quadrupole_coupling_size_MHz": 1.13, "highest_NQR_line_MHz": 0.306}, "O2": {"Vzz_1e21_V_per_m2": 3.02, "asymmetry": 0.77, "isotope": "17O", "quadrupole_coupling_size_MHz": 1.87, "highest_NQR_line_MHz": 0.514}, "O3": {"Vzz_1e21_V_per_m2": -1.05, "asymmetry": 0.1, "isotope": "17O", "quadrupole_coupling_size_MHz": 0.653, "highest_NQR_line_MHz": 0.195}, "F": {"Vzz_1e21_V_per_m2": -5.53, "asymmetry": 0.8}}}, "ground_state": {"method": "r²SCAN+U", "program": "dft", "energy_above_hull_meV_per_atom": 44, "magnetic_order": "antiferromagnetic"}, "notes_on_the_results": {"notes": ["By Löwdin's projections, Mn's d orbitals hold 5.18 electrons, and dxy + dx²−y² − (dxz + dyz)/2 − dz² is −0.04, with z along the axis of Vzz. These counts move charge from anions to cations, so they compare only between sites with like neighbours, and to about 0.03 electron. A positive imbalance makes Vzz more positive, but uneven p orbitals, which aren't counted, often outweigh it.", "Where the asymmetry is near 1, Vzz's sign and axis say little.", "The remaining notes are on the crystal's structure and ground state.", "The crystal's structure is within 0.1 Å of space group P2_1/m."]}, "run_times": {"this_property": ["r²SCAN+U single point with electric field gradients (24 atoms, 150 k-points, spin-polarised): 38 s on 16 vCPUs (AMD EPYC).", "r²SCAN+U single point (24 atoms, 150 k-points, spin-polarised): 50 s on 16 vCPUs (AMD EPYC).", "Together these used 23 vCPU-minutes."]}}